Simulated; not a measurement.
{"formula": "MgMnAu4", "space_group": "P4/mmm", "property": "Mössbauer parameters", "of": {"nucleus": "197Au"}, "method": {"name": "r²SCAN", "program": "dft", "known_error": "Those of linear gold(I) were 11 to 38% too small, and those of square-planar gold(III) up to 1.9 mm/s off, most of all where the measured one is near zero. These runs use the DFT code's usual PAW data, as the ground state did."}, "notes": ["The hyperfine field rests on the calculated magnetic order, leaves out its orbital and dipolar parts, which can be as large, and isn't given as a value. It has hardly been tested at this nucleus, and may be several times off.", "Spin–orbit coupling is left out, which can move the gradients at and beside Au. In our tests it moved some heavy elements' by next to nothing, and Bi's in Bi₂Se₃ by over half.", "The gradients are those of the magnetic state, whose order, uneven filling of the orbitals or slight distortion can give a site a gradient or an asymmetry that the structure's symmetry forbids.", "The line was fitted to shifts from −1.47 to +2.45 mm/s, so one outside that range may be further off.", "The remaining notes are on the crystal's structure and ground state.", "r²SCAN can give a metal moments that are too large, or that the real one lacks, and can choose the wrong order."], "structure": {"cell": {"a": 3.43, "c": 8.759}, "sites": [["Mg", "1a", 0, 0, 0], ["Mn", "1d", 0.5, 0.5, 0.5], ["Au", "2g", 0, 0, 0.3413], ["Au", "2h", 0.5, 0.5, 0.1633]], "relaxed_in": "r²SCAN", "starting_structure": "a calculated one from the Alexandria database"}, "values": {"sites": {"Au1": {"isomer_shift_mm_per_s": null, "quadrupole_splitting_mm_per_s": -1.25, "Vzz_1e21_V_per_m2": -11.8, "asymmetry": 0, "Vzz_axis": "along c (along its bonds to Au and Mg)", "contact_hyperfine_field_T": null}, "Au2": {"isomer_shift_mm_per_s": null, "quadrupole_splitting_mm_per_s": -1.6, "Vzz_1e21_V_per_m2": -15.0, "asymmetry": 0, "Vzz_axis": "along c (along its bonds to Au and Mn)", "contact_hyperfine_field_T": null}}}, "ground_state": {"method": "r²SCAN", "program": "dft", "energy_above_hull_meV_per_atom": 9, "magnetic_order": "antiferromagnetic"}, "notes_on_the_results": {"notes": ["The parameters are for atoms at rest. Velocities are for the γ ray of 77.3 keV. The splitting has the sign of eQVzz, for the ground level's tabulated quadrupole moment Q of +547 mb (Stone, IAEA, INDC(NDS)-0833, 2021). A site's number counts its element's sites in the structure's order.", "At Au1 the isomer shift comes out as +2.18 mm/s.", "At Au1 the calculation gives a contact hyperfine field of size 134.9 T.", "At Au2 the isomer shift comes out as +2.60 mm/s.", "At Au2 the calculation gives a contact hyperfine field of size 8.6 T.", "By Löwdin's projections in the DFT code, Au1's d orbitals hold 9.76 electrons, and dxy + dx²−y² − (dxz + dyz)/2 − dz² is +0.01, with z along the axis of Vzz; Au2's d orbitals hold 9.80 electrons, and dxy + dx²−y² − (dxz + dyz)/2 − dz² is +0.02, with z along the axis of Vzz. These counts move charge from anions to cations, so they compare only between sites with like neighbours, and to about 0.03 electron. A positive imbalance makes Vzz more positive, but uneven p orbitals, which aren't counted, often outweigh it.", "The isomer shift is against a source in Pt, from the density at the nucleus by a straight line that is fitted to the measured shifts of 12 sites. It misses those by nearly a fifth of their range, so the shift isn't given as a value."]}, "run_times": {"this_property": ["r²SCAN single point with electric field gradients (12 atoms, 900 k-points, spin-polarised): 57 s on 16 vCPUs (Intel Xeon).", "r²SCAN single point with electric field gradients on a coarser k-mesh as a check (12 atoms, 392 k-points, spin-polarised): 2.1 min on 4 vCPUs (Intel Xeon).", "r²SCAN single point (12 atoms, 392 k-points, spin-polarised): 27 s on 16 vCPUs (AMD EPYC).", "Together these used 31 vCPU-minutes."]}}